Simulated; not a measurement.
{"step": "SiH2Cl2* → SiH2Cl* + Cl*", "covered_by": "CO*, 9 in the cell, or 7.8 a nm²", "face": "NiSi₂(111)", "about": "Part of a network of reactions for the thermal atomic layer deposition of NiSi2 on itself. The slab was cut from the crystal at rev-vdW-DF2's lattice (a = 5.437 Å), and is 10.9 Å thick, with its lowest 50% of atoms held and Si outermost. In rev-vdW-DF2 it had the lowest surface energy of 18 endings of 9 low-index faces that aren't polar, each in its smallest cell, at chemical potentials midway between those of the film's equilibria with its two neighbouring solids. In rev-vdW-DF2's tests of this slab with Cl, CO and an adatom, a finer k-mesh than the energies' moved an energy of adsorption by up to 0.02 eV (2.5%), a wider cell (where the site was the same) by 0.009 eV (1.1%), and more held layers by 0.01 eV (1.2%), where the percentages are of those energies' mean size.", "method": "Plane-wave PAW DFT in our DFT code. rev-vdW-DF2 made the structures and vibrations, from starts that learned potentials proposed, and r²SCAN+rVV10, optB88-vdW and RPBE are single points on those structures. optB88-vdW is close kin to rev-vdW-DF2, so their agreement shows little. RPBE has no dispersion, so it binds large fragments too weakly, to the slab and to each other. A star marks what is adsorbed. Energies are electronic, with no zero-point energy unless they say so. PET-MAD ran with D3 dispersion. The slab is Ni36Si72, with its lowest 54 atoms held, in a cell of 1.15 nm² by 30 Å, with a dipole correction. Its k-mesh is 2×2 shifted for structures and 3×3 shifted for energies, which are extrapolated from a Gaussian smearing of 0.2 eV. Each energy had a search for lower electronic states. rev-vdW-DF2's also tested for a magnet, and the other methods have spin only where it found one. In a bond or a structure the slab's atoms are marked (s) and the layer's (l), and z is from the slab's highest atom under the layer alone. Atoms count as bonded within 1.22 times the sum of their covalent radii plus 0.1 Å, and hollows of different stacking aren't told apart. Wavenumbers are with the slab held still, so by the reduced mass the stretch of a bond to one of its atoms is too low, by up to about half where that atom is much the lighter. The layer is held still too, so the stretch of a heavy atom's bond to one of its light atoms can be several times too low. The layer's copies are spectators, and whatever the equation names is added to them. Every structure has that same count, which stay whole on the slab but are arranged anew, and its energy is taken against the layer alone, as its own search arranged it, which needn't be the lowest way. What is added can squeeze the spectators into the rest of a small cell, which can cost more than on a wide face at this coverage. Only a metal atom that is added, bare or in a complex, may bond to spectators, and not if one of its ligands is their like. Any other bond to one counts as another species, and so as another step. Whether such a layer would form, or last at a process's temperature, isn't tested here. Each reactant and product is at its lowest found, in a cell of its own with the whole layer. But SiH2Cl2* was sought by landing the free molecule, so a lower form may lie behind a barrier. A path may pass through such a form, and the values still count from the given one.", "the_layer_alone_in_rev-vdW-DF2": {"copies_by_their_bonds": {"C to 1 Si": 5, "C to 1 Ni and 1 Si": 4}}, "search": "The learned potential PET-MAD began 18 scans and 40 guesses with the bonds half made, tried tops in 96 further arrangements of the spectators, and refined the lowest. DFT tried 1 of its lowest paths, and a lower one may exist. Moves between sites, of the spectators too, are taken to be faster than the step.", "known_errors": ["Against 15 barriers of small molecules on Ru, Rh, Ir and NiAl, derived from measurements (three are those of functionals that match molecular beams, one of them RPBE), the mean absolute error was 0.41 eV (46% of the mean size) in rev-vdW-DF2, 0.50 (55%) in r²SCAN+rVV10, 0.35 (39%) in optB88-vdW and 0.16 (18%) in RPBE. On average rev-vdW-DF2 put the 7 from the gas 0.56 eV (77%) too low, the 5 splittings on the surface 0.29 eV (31%) too low and the 3 recombinations 0.28 eV (22%) too high. In rev-vdW-DF2, 29 differences between them of over 0.2 eV (0.87 on average) were 58% off, and 86% had the right sign. So rev-vdW-DF2 missed our pass mark (0.2 eV and 25%, with differences under 50% off and 85% right in sign). RPBE met it. Trends between faces are barely tested. No measured case had a halogen, a precursor or a large ligand, or was on Mo or a silicide.", "That check is of clean faces. Among spectators only two values were checked, water's binding among O on Ru and CO's barrier to burning among O on Rh (with 0.44 of a layer, against the measured 0.5), and the mean absolute error was 0.18 eV (20% of the mean size) in rev-vdW-DF2, 0.33 (37%) in r²SCAN+rVV10, 0.18 (21%) in optB88-vdW and 0.27 (30%) in RPBE. These are too few for a pass.", "A lower arrangement may exist. A fragment that is no step's reactant has seldom had such a start.", "Of 161 random states and tops on covered faces, a search twice as long from another seed found one lower by over 0.1 eV for 29 (18%), by 1.12 eV at most, and only a higher one for 25. It found one for 1 of the 2 that had none.", "In 14 random cases with no spin in the narrower cells, VASP's r²SCAN+rVV10 gave the saddles' heights over their two ends within 0.008 eV of this program's on average (1.0% of their mean size), and 0.04 eV at worst."], "outcome": "The top is a saddle that was converged on DFT's forces, with a negative curvature along its mode. DFT relaxations from its two sides gave the structures before and after it. Those could stop at 0.05 eV/Å, so either may be a shelf and no true minimum.", "top_above_the_reactants_eV": {"covered": {"r²SCAN+rVV10": 0.59, "optB88-vdW": 0.7, "RPBE": 0.78}, "clean": {"rev-vdW-DF2": 0.58, "r²SCAN+rVV10": 0.68, "optB88-vdW": 0.6, "RPBE": 0.85}}, "top_above_the_free_molecule_eV": {"covered": {"r²SCAN+rVV10": 0.13, "optB88-vdW": 0.12, "RPBE": 1.04, "signs": "agree"}, "clean": {"rev-vdW-DF2": 0.22, "r²SCAN+rVV10": 0.31, "optB88-vdW": 0.15, "RPBE": 1.04}}, "top_above_the_products_eV": {"covered": {"r²SCAN+rVV10": 1.45, "optB88-vdW": 1.34, "RPBE": 0.92}, "clean": {"rev-vdW-DF2": 1.45, "r²SCAN+rVV10": 1.69, "optB88-vdW": 1.45, "RPBE": 1.58}}, "reaction_energy_eV": {"covered": {"r²SCAN+rVV10": -0.86, "optB88-vdW": -0.64, "RPBE": -0.13, "signs": "agree"}, "clean": {"rev-vdW-DF2": -0.87, "r²SCAN+rVV10": -1.01, "optB88-vdW": -0.86, "RPBE": -0.74}}, "rise_of_the_top_from_the_clean_face_eV": {"r²SCAN+rVV10": -0.18, "optB88-vdW": -0.03, "RPBE": 0.0, "signs": "differ"}, "rates": {"about": "By transition-state theory, at kT/h over the highest in free energy of the top and the two sides, with no tunnelling, diffusion or count of equivalent paths. Where two fragments meet, a constant is per site, and is to be multiplied by both coverages. The adsorbate's atoms vibrate harmonically on a rigid slab, with imaginary modes and those under 50 cm⁻¹ raised to that, which understates the entropy of what is loosely bound. They leave out the layer's own vibrations and the entropy of its arrangements.", "°C": [200, 300, 400], "forward": {"rev-vdW-DF2_zero_point_change_to_the_top_eV": -0.06, "rev-vdW-DF2_prefactor_over_the_top_at_300_°C_per_s": "5.7e+11", "log10_rate_constant_per_s": {"rev-vdW-DF2": [4.1, 5.5, 6.4], "r²SCAN+rVV10": [6.0, 7.0, 7.8], "optB88-vdW": [4.9, 6.1, 7.0], "RPBE": [4.0, 5.4, 6.3], "range": [2.0, 1.6, 1.5], "range_without_RPBE": [1.9, 1.5, 1.4]}}, "backward": {"rev-vdW-DF2_zero_point_change_to_the_top_eV": -0.04, "rev-vdW-DF2_prefactor_over_the_top_at_300_°C_per_s": "3.8e+12", "log10_rate_constant_per_s": {"rev-vdW-DF2": [-2.3, 0.3, 2.1], "r²SCAN+rVV10": [-2.5, 0.1, 2.0], "optB88-vdW": [-1.4, 1.1, 2.8], "RPBE": [3.2, 4.8, 6.0], "range": [5.7, 4.7, 4.0], "range_without_RPBE": [1.1, 1.0, 0.8]}}, "from_the_gas": {"about": "Of an ideal gas that is trapped at every collision, and then either leaves or takes this step, on 15 sites a nm². It assumes a free way to where the path begins, which may be a ready hole in the layer, so the real chance may be orders of magnitude lower.", "collisions_per_site_and_s_at_10_Pa": [8000.0, 7300.0, 6700.0], "log10_chance_per_collision_if_the_way_in_is_free": {"rev-vdW-DF2": [-7.6, -6.9, -6.3], "r²SCAN+rVV10": [-5.5, -5.1, -4.8], "optB88-vdW": [-5.3, -5.0, -4.7], "RPBE": [-15.1, -13.1, -11.6], "range": [9.8, 8.1, 6.9], "range_without_RPBE": [2.3, 1.9, 1.6]}}}, "in_rev-vdW-DF2": {"apart": {"SiH2Cl2*": "no bond to the slab", "Cl*": "Cl to 1 Si", "SiH2Cl*": "Si to 1 Si"}, "along_the_path": {"before": {"eV_against_the_top_on_the_structures_mesh": -0.63, "parting_Cl1–Si2_Å": 2.06, "bonded": "it lies clear of the slab"}, "top": {"eV_against_the_top_on_the_structures_mesh": 0.0, "parting_Cl1–Si2_Å": 2.17, "bonded": "Si to 1 Si"}, "after": {"eV_against_the_top_on_the_structures_mesh": -1.17, "parting_Cl1–Si2_Å": 3.28, "bonded": "Cl to 1 Si; Si to 1 Si"}}, "at_the_top": {"bonds_to_the_slab_Å": {"Si2–Si(s)": [2.58]}, "own_bonds_Å": {"Cl1–Si2": 2.17, "Si2–H3": 1.55, "Si2–H4": 1.5, "Si2–Cl5": 2.08}, "bader_charge_e": -0.21, "bader_charges_e": {"Cl1": -0.7, "Si2": 2.42, "H3": -0.59, "H4": -0.62, "Cl5": -0.72}, "work_function_eV": {"the_layer_alone": 5.31, "with_it": 5.35}, "wavenumbers_cm-1": "148i 44 64 86 91 122 173 338 425 503 636 794 1003 1709 2097", "to_the_nearest_spectators_Å": ["H3–C(l) 2.37", "H3–C(l) 2.59", "Cl1–C(l) 3.01"], "structure_Å": "Cl1 0.00 0.00 2.30; Si2 0.82 -2.01 2.29; H3 1.98 -2.78 1.60; H4 1.53 -1.80 3.59; Cl5 -0.76 -3.27 2.81; Si(s) 0.33 -2.03 -0.25; C(l) 4.33 -2.47 1.47; C(l) 2.12 -5.37 1.57; C(l) 2.42 1.58 1.47"}}, "notes": ["In RPBE the reactant lies above the free molecule at this structure, so barriers and rates from that state mean little there."], "doubts": ["Some of these results are doubtful; see the notes after them."], "notes_on_the_results": {"doubts": ["SiH2Cl2*, with the layer, moves an atom of the slab by about 0.93 Å, so it doesn't simply lie on the face as that was cut.", "In rev-vdW-DF2 2 of 5 starts of SiH2Cl2* didn't stay as they were. The lowest of those bonded to a spectator, or changed or pushed off one, 0.34 eV below the given state, which may be short-lived.", "In rev-vdW-DF2 1 of 3 starts of Cl* didn't stay as they were. The lowest of those bonded to a spectator, or changed or pushed off one, 0.48 eV below the given state, which may be short-lived.", "SiH2Cl*, with the layer, moves an atom of the slab by about 0.94 Å, so it doesn't simply lie on the face as that was cut.", "The layer itself may not last. In rev-vdW-DF2 a structure of it in which two copies came within bonding distance lay 0.56 eV lower, and was set aside."]}, "run_times": ["a search for a fragment's layers with the learned potential PET-MAD (144 atoms): 4,482 s on 16 vCPUs (AMD EPYC).", "anneals by molecular dynamics, and relaxations with a learned potential, and not DFT (126 atoms): 130 s on one shared H100.", "relaxations with a learned potential, and not DFT (126 atoms): 2 s on one shared H100.", "rev-vdW-DF2 relaxation of a slab in our DFT code, 5 runs (126 atoms): 281 to 413 s each on 16 vCPUs (AMD EPYC).", "rev-vdW-DF2 single point on a slab in our DFT code, with a search for lower electronic states, 4 runs (126 to 131 atoms): 54 to 1,123 s each on 16 vCPUs (AMD EPYC, Intel Xeon).", "a search for a fragment's poses with the learned potential PET-MAD (113 atoms): 754 s on 16 vCPUs (AMD EPYC).", "a search for a step's saddles with the learned potential PET-MAD, 2 runs (113 to 131 atoms): 2,243 to 3,308 s each on 16 vCPUs (AMD EPYC).", "a search for a fragment's poses among spectators with the learned potential PET-MAD (131 atoms): 1,015 s on 16 vCPUs (Intel Xeon).", "rev-vdW-DF2 search for a saddle and its ends in our DFT code, with the learned potential PET-MAD choosing the steps (131 atoms): 1,005 s on 16 vCPUs (Intel Xeon).", "r²SCAN+rVV10 single point on a slab in our DFT code, with a search for lower electronic states, 2 runs (126 to 131 atoms): 183 to 248 s each on 16 vCPUs (AMD EPYC).", "optB88-vdW single point on a slab in our DFT code, with a search for lower electronic states, 2 runs (126 to 131 atoms): 174 to 225 s each on 16 vCPUs (Intel Xeon).", "RPBE single point on a slab in our DFT code, with a search for lower electronic states, 2 runs (126 to 131 atoms): 86 to 95 s each on 16 vCPUs (AMD EPYC, Intel Xeon).", "rev-vdW-DF2 force constants of an adsorbate by finite differences in our DFT code (131 atoms): 784 s on 16 vCPUs (AMD EPYC)."]}